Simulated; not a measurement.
{"material": "monolayer GaSe on Mo(100)", "family": "contacts to monolayer semiconductors", "design": {"channel": "GaSe", "contact": "Mo", "face": "(100)"}, "system": "monolayer GaSe on Mo(100)", "channel": "GaSe", "contact": "Mo", "contact_structure": "bcc", "contact_face": "(100)", "method": "One unstrained sheet on a slab of the contact, relaxed in r²SCAN+rVV10 by our DFT code, with 0.1 eV of Gaussian smearing, from a structure that the learned potential PET-MAD had chosen and relaxed. The free sheet's HSE06 band edges, with spin–orbit shifts from r²SCAN in VASP, are placed by the electrostatic potential at the sheet's innermost atoms. The values are the cells' weighted mean.", "check_against_measurements": {"summary": "Against published spectra of 18 monolayers on clean conductors (such as those of Bruix et al.), hole barriers were 0.20 eV off (root mean square, and 0.64 at worst), and the change from one channel to another 0.13 eV off, while three monolayer transistors' electron barriers (Xing et al. and Liu et al.) were 0.16 to 0.63 eV under the calculated ones. The change from one contact to another is much less sure: in those spectra it was 0.23 eV off, no better than predicting no change (0.20), and in devices, mostly of thicker flakes that were calculated as one sheet, it was 0.34 eV off against 0.42, a gain that rests on one laboratory's series, with only 5 of 14 large calculated changes measured at half their size or more. One more measured contact gave no result, as its relaxation didn't settle. A later comparison, with one spectrum each of MoSSe, WSSe, PtTe₂, phosphorene, arsenene and PbI₂ (such as that of Sakano et al.), was worse: their hole barriers were 0.38 eV off (0.73 for phosphorene), and a change of channel 0.41 eV, against 0.73 for predicting none. Beyond those, only the dichalcogenides of Mo and W, PtSe₂, InSe and GaSe were compared. The other properties, the metallic compounds and most of the other contacts weren't.", "properties": {"electron barrier": {"bar": "missed, with an error of 0.23 eV in a change of contact in spectra, against 0.20 for predicting no change, though it met the bar in devices and, over all the spectra, for a change of channel", "least_change_taken_as_resolved": "0.45 eV"}, "hole barrier": {"bar": "missed, with an error of 0.23 eV in a change of contact in spectra, against 0.20 for predicting no change, though it met the bar in devices and, over all the spectra, for a change of channel", "least_change_taken_as_resolved": "0.45 eV"}}, "failed": {"a barrier's change between two contacts, against spectra": "an error in a change of 0.23 eV, against a bar of 0.40 and 0.20 for predicting no change, though it beat that against devices"}}, "limits": "This is an ideal, clean and static contact to an undoped sheet, unlike a metal that is evaporated straight onto one. The free sheet's edges are moved rigidly, which leaves out the contact's screening of the gap and the mixing of their states. Barriers read from transistors can be far lower. Only pure Fe, Co and Ni have spin, and no charge density wave is looked for, though a contact's free top layer can relax into one. The sheet can shift one thin slab's work function by up to about 0.3 eV.", "caution": "Some of these results are doubtful; see the notes after them.", "definitions": "The electron barrier is the sheet's conduction edge less the Fermi level, and the hole barrier the Fermi level less its valence edge. The spacing is between the two facing planes of atoms. The work of separation parts the two without letting either relax.", "free_sheet": {"structure": "GaSe type", "lattice_A": [3.75, 3.75], "ionisation_energy_eV": 6.312, "electron_affinity_eV": 3.324}, "values": {"electron_barrier_eV": 1.758, "hole_barrier_eV": 1.23, "work_function_of_slab_underside_eV": 3.909, "vacuum_level_change_on_adding_sheet_eV": 1.149, "rigid_work_of_separation_J_per_m2": 4.78, "spacing_between_outer_planes_A": 1.744}, "cells": [{"contact_thickness": "6 planes", "contact_strains": [0.0331, -0.0059], "area_A2": 60.9, "weight": 0.5, "values": {"electron_barrier_eV": 1.76, "hole_barrier_eV": 1.228, "work_function_of_slab_underside_eV": 3.883, "vacuum_level_change_on_adding_sheet_eV": 1.189, "rigid_work_of_separation_J_per_m2": 4.758, "spacing_between_outer_planes_A": 1.748}, "largest_force_eV_per_A": 0.035, "structure_from_learned_potential": {"cell_A": [[-0.0, 6.496, 0.0], [-9.376, -3.248, 0.0], [0.0, 0.0, 29.02]], "symbols": ["Ga", "Ga", "Se", "Se", "Ga", "Ga", "Se", "Se", "Ga", "Ga", "Se", "Se", "Ga", "Ga", "Se", "Se", "Ga", "Ga", "Se", "Se", "Mo", "Mo", "Mo", "Mo", "Mo", "Mo", "Mo", "Mo", "Mo", "Mo", "Mo", "Mo", "Mo", "Mo", "Mo", "Mo", "Mo", "Mo", "Mo", "Mo", "Mo", "Mo", "Mo", "Mo", "Mo", "Mo", "Mo", "Mo", "Mo", "Mo", "Mo", "Mo", "Mo", "Mo", "Mo", "Mo"], "positions_A": [[-9.759, 1.312, 20.644], [-9.961, 2.015, 18.239], [-9.791, 3.519, 21.84], [-10.745, 4.864, 15.978], [-6.14, 1.33, 20.701], [-6.425, 2.274, 18.453], [-5.975, 3.477, 22.02], [-6.469, 4.962, 16.653], [-7.811, 4.647, 20.898], [-8.012, 4.325, 18.485], [-7.943, 6.811, 22.014], [-8.39, 8.073, 16.341], [-2.223, 1.43, 20.581], [-1.068, 1.282, 18.441], [-2.321, 3.556, 21.785], [-2.81, 4.828, 16.749], [-4.255, 4.569, 20.629], [-4.676, 4.189, 18.22], [-4.132, 6.797, 21.655], [-4.795, 8.175, 16.002], [0.031, -0.044, 14.537], [-3.094, 0.037, 14.683], [-6.267, 0.038, 14.599], [0.013, 3.272, 14.527], [-3.068, 3.222, 14.668], [-6.267, 3.321, 14.601], [-1.539, 4.884, 13.143], [-4.722, 4.871, 13.179], [-7.868, -1.613, 13.109], [-1.606, 1.625, 13.086], [-4.675, 1.62, 13.128], [-7.762, 1.633, 13.083], [-3.125, 3.248, 11.496], [-6.25, 3.248, 11.496], [0.0, 6.496, 11.496], [-3.125, 0.0, 11.496], [-6.25, 0.0, 11.496], [0.0, 3.248, 11.496], [-4.688, 1.624, 10.001], [-7.813, 1.624, 10.001], [-1.563, 4.872, 10.001], [-4.688, 4.872, 10.001], [-7.813, -1.624, 10.001], [-1.563, 1.624, 10.001], [-6.25, 0.0, 8.324], [0.0, 3.248, 8.324], [-3.125, 3.248, 8.324], [-6.25, 3.248, 8.324], [0.0, 6.496, 8.324], [-3.125, 0.0, 8.324], [-7.813, -1.624, 7.0], [-1.563, 1.624, 7.0], [-4.688, 1.624, 7.0], [-7.813, 1.624, 7.0], [-1.563, 4.872, 7.0], [-4.688, 4.872, 7.0]]}, "structure_after_dft": {"cell_A": [[-0.0, 6.496, 0.0], [-9.376, -3.248, 0.0], [0.0, 0.0, 29.02]], "symbols": ["Ga", "Ga", "Se", "Se", "Ga", "Ga", "Se", "Se", "Ga", "Ga", "Se", "Se", "Ga", "Ga", "Se", "Se", "Ga", "Ga", "Se", "Se", "Mo", "Mo", "Mo", "Mo", "Mo", "Mo", "Mo", "Mo", "Mo", "Mo", "Mo", "Mo", "Mo", "Mo", "Mo", "Mo", "Mo", "Mo", "Mo", "Mo", "Mo", "Mo", "Mo", "Mo", "Mo", "Mo", "Mo", "Mo", "Mo", "Mo", "Mo", "Mo", "Mo", "Mo", "Mo", "Mo"], "positions_A": [[-9.704, 1.317, 20.532], [-9.772, 1.888, 18.093], [-9.687, 3.42, 21.874], [-10.64, 4.912, 16.024], [-5.862, 1.309, 20.701], [-5.671, 2.277, 18.502], [-5.902, 3.506, 21.941], [-6.365, 4.952, 16.663], [-7.799, 4.509, 20.762], [-7.82, 3.792, 18.371], [-7.831, 6.751, 21.722], [-8.227, 8.055, 16.075], [-2.125, 1.303, 20.578], [-0.812, 1.409, 18.482], [-2.216, 3.512, 21.654], [-2.668, 4.896, 16.722], [-4.15, 4.689, 20.661], [-4.496, 4.466, 18.257], [-3.966, 6.804, 21.874], [-4.746, 8.125, 16.107], [-0.008, 0.002, 14.448], [-3.111, 0.04, 14.647], [-6.268, 0.077, 14.617], [-0.006, 3.224, 14.423], [-3.08, 3.166, 14.672], [-6.2, 3.243, 14.614], [-1.538, 4.87, 13.102], [-4.692, 4.874, 13.166], [-7.852, -1.632, 13.094], [-1.62, 1.605, 13.09], [-4.678, 1.619, 13.161], [-7.761, 1.633, 13.092], [-3.125, 3.248, 11.504], [-6.25, 3.248, 11.504], [0.0, 6.496, 11.504], [-3.125, 0.0, 11.504], [-6.25, 0.0, 11.504], [0.0, 3.248, 11.504], [-4.688, 1.624, 10.033], [-7.813, 1.624, 10.033], [-1.563, 4.872, 10.033], [-4.688, 4.872, 10.033], [-7.813, -1.624, 10.033], [-1.563, 1.624, 10.033], [-6.25, 0.0, 8.371], [0.0, 3.248, 8.371], [-3.125, 3.248, 8.371], [-6.25, 3.248, 8.371], [0.0, 6.496, 8.371], [-3.125, 0.0, 8.371], [-7.813, -1.624, 7.045], [-1.563, 1.624, 7.045], [-4.688, 1.624, 7.045], [-7.813, 1.624, 7.045], [-1.563, 4.872, 7.045], [-4.688, 4.872, 7.045]]}}, {"contact_thickness": "7 planes", "contact_strains": [0.0331, -0.0059], "area_A2": 60.9, "weight": 0.5, "values": {"electron_barrier_eV": 1.756, "hole_barrier_eV": 1.232, "work_function_of_slab_underside_eV": 3.936, "vacuum_level_change_on_adding_sheet_eV": 1.11, "rigid_work_of_separation_J_per_m2": 4.801, "spacing_between_outer_planes_A": 1.741}, "largest_force_eV_per_A": 0.02, "structure_from_learned_potential": {"cell_A": [[-0.0, 6.496, 0.0], [-9.376, -3.248, 0.0], [0.0, 0.0, 30.632]], "symbols": ["Ga", "Ga", "Se", "Se", "Ga", "Ga", "Se", "Se", "Ga", "Ga", "Se", "Se", "Ga", "Ga", "Se", "Se", "Ga", "Ga", "Se", "Se", "Mo", "Mo", "Mo", "Mo", "Mo", "Mo", "Mo", "Mo", "Mo", "Mo", "Mo", "Mo", "Mo", "Mo", "Mo", "Mo", "Mo", "Mo", "Mo", "Mo", "Mo", "Mo", "Mo", "Mo", "Mo", "Mo", "Mo", "Mo", "Mo", "Mo", "Mo", "Mo", "Mo", "Mo", "Mo", "Mo", "Mo", "Mo", "Mo", "Mo", "Mo", "Mo"], "positions_A": [[-11.692, 1.468, 22.279], [-11.21, 1.996, 19.903], [-11.772, 3.66, 23.5], [-10.928, 4.887, 17.584], [-8.135, 1.546, 22.346], [-7.401, 1.596, 20.026], [-8.034, 3.806, 23.299], [-7.388, 4.935, 17.788], [-10.0, 4.936, 22.264], [-11.322, 4.476, 20.168], [-9.899, 6.979, 23.632], [-9.234, 8.145, 18.335], [-4.194, 1.549, 22.308], [-4.943, 1.198, 19.966], [-4.271, 3.711, 23.396], [-3.553, 4.828, 18.227], [-6.1, 4.713, 22.05], [-5.703, 5.305, 19.652], [-6.141, 6.907, 23.307], [-4.883, 8.135, 17.492], [0.006, 0.001, 16.231], [-3.184, 0.021, 16.225], [-6.274, -0.002, 16.073], [0.053, 3.222, 16.259], [-3.174, 3.201, 16.217], [-6.295, 3.288, 16.086], [-1.522, 4.885, 14.757], [-4.724, 4.873, 14.672], [-7.875, -1.629, 14.643], [-1.55, 1.637, 14.688], [-4.636, 1.629, 14.617], [-7.771, 1.623, 14.684], [-3.125, 3.248, 13.095], [-6.25, 3.248, 13.095], [0.0, 6.496, 13.095], [-3.125, 0.0, 13.095], [-6.25, 0.0, 13.095], [0.0, 3.248, 13.095], [-4.688, 1.624, 11.526], [-7.813, 1.624, 11.526], [-1.563, 4.872, 11.526], [-4.688, 4.872, 11.526], [-7.813, -1.624, 11.526], [-1.563, 1.624, 11.526], [-6.25, 0.0, 9.984], [0.0, 3.248, 9.984], [-3.125, 3.248, 9.984], [-6.25, 3.248, 9.984], [0.0, 6.496, 9.984], [-3.125, 0.0, 9.984], [-7.813, -1.624, 8.331], [-1.563, 1.624, 8.331], [-4.688, 1.624, 8.331], [-7.813, 1.624, 8.331], [-1.563, 4.872, 8.331], [-4.688, 4.872, 8.331], [0.0, 6.496, 7.0], [-3.125, 0.0, 7.0], [-6.25, 0.0, 7.0], [0.0, 3.248, 7.0], [-3.125, 3.248, 7.0], [-6.25, 3.248, 7.0]]}, "structure_after_dft": {"cell_A": [[-0.0, 6.496, 0.0], [-9.376, -3.248, 0.0], [0.0, 0.0, 30.632]], "symbols": ["Ga", "Ga", "Se", "Se", "Ga", "Ga", "Se", "Se", "Ga", "Ga", "Se", "Se", "Ga", "Ga", "Se", "Se", "Ga", "Ga", "Se", "Se", "Mo", "Mo", "Mo", "Mo", "Mo", "Mo", "Mo", "Mo", "Mo", "Mo", "Mo", "Mo", "Mo", "Mo", "Mo", "Mo", "Mo", "Mo", "Mo", "Mo", "Mo", "Mo", "Mo", "Mo", "Mo", "Mo", "Mo", "Mo", "Mo", "Mo", "Mo", "Mo", "Mo", "Mo", "Mo", "Mo", "Mo", "Mo", "Mo", "Mo", "Mo", "Mo"], "positions_A": [[-11.618, 1.452, 22.246], [-11.188, 1.962, 19.87], [-11.73, 3.614, 23.496], [-10.906, 4.894, 17.616], [-8.059, 1.392, 22.23], [-7.285, 1.655, 19.929], [-8.0, 3.716, 23.081], [-7.269, 4.922, 17.821], [-10.001, 4.879, 22.179], [-11.302, 4.433, 20.123], [-9.842, 6.903, 23.564], [-9.224, 8.124, 18.322], [-4.207, 1.477, 22.38], [-4.804, 1.248, 19.965], [-4.208, 3.692, 23.347], [-3.495, 4.813, 18.176], [-6.014, 4.685, 21.984], [-5.565, 5.356, 19.638], [-6.126, 6.821, 23.351], [-4.867, 8.147, 17.518], [-0.005, 0.003, 16.194], [-3.174, 0.064, 16.195], [-6.246, 0.025, 16.052], [-0.001, 3.22, 16.206], [-3.148, 3.174, 16.192], [-6.278, 3.251, 16.062], [-1.533, 4.874, 14.697], [-4.717, 4.873, 14.647], [-7.864, -1.627, 14.639], [-1.551, 1.622, 14.669], [-4.661, 1.635, 14.607], [-7.786, 1.626, 14.654], [-3.125, 3.248, 13.094], [-6.25, 3.248, 13.094], [0.0, 6.496, 13.094], [-3.125, 0.0, 13.094], [-6.25, 0.0, 13.094], [0.0, 3.248, 13.094], [-4.688, 1.624, 11.554], [-7.813, 1.624, 11.554], [-1.563, 4.872, 11.554], [-4.688, 4.872, 11.554], [-7.813, -1.624, 11.554], [-1.563, 1.624, 11.554], [-6.25, 0.0, 9.999], [0.0, 3.248, 9.999], [-3.125, 3.248, 9.999], [-6.25, 3.248, 9.999], [0.0, 6.496, 9.999], [-3.125, 0.0, 9.999], [-7.813, -1.624, 8.396], [-1.563, 1.624, 8.396], [-4.688, 1.624, 8.396], [-7.813, 1.624, 8.396], [-1.563, 4.872, 8.396], [-4.688, 4.872, 8.396], [0.0, 6.496, 7.05], [-3.125, 0.0, 7.05], [-6.25, 0.0, 7.05], [0.0, 3.248, 7.05], [-3.125, 3.248, 7.05], [-6.25, 3.248, 7.05]]}}], "notes_on_the_results": {"notes": ["in the first cell, the atoms of the sheet's lowest plane lie from 1.45 to 2.15 Å over the contact's top plane, and the barriers are means over places that differ by up to 0.27 eV", "in the second cell, the atoms of the sheet's lowest plane lie from 1.37 to 2.17 Å over the contact's top plane, and the barriers are means over places that differ by up to 0.13 eV", "a bond in the sheet has changed by over 10%, so the barriers only say where the free sheet's edges would lie"]}, "run_times": ["starting structure from the learned potential PET-MAD, 2 runs (56 to 62 atoms): 46 to 92 s each on 16 vCPUs (AMD EPYC, Intel Xeon).", "r²SCAN+rVV10 relaxation in our DFT code, 2 runs (56 to 62 atoms): 380 to 585 s each on 16 vCPUs (AMD EPYC).", "r²SCAN+rVV10 single point in our DFT code, 2 runs (56 to 62 atoms): 120 to 190 s each on 16 vCPUs (AMD EPYC).", "r²SCAN+rVV10 single points on the whole and its two parts in our DFT code, 2 runs (56 to 62 atoms): 92 to 110 s each on 16 vCPUs (AMD EPYC)."]}